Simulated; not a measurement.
{"formula": "KGdCu2F8", "space_group": "I422", "property": "effective masses", "method": {"name": "r²SCAN without spin–orbit coupling or phonons, as the bare bands' conductivity masses, averaged over each edge's carriers at 300 K", "program": "The DFT code and BoltzTraP2 26.3.1"}, "notes": ["A carrier's mass is the harmonic mean over directions.", "The distance to the next band is the least at one k-point, among the states within 0.1 eV of the edge.", "Spin–orbit coupling on its heavy atoms can change the masses markedly.", "The moments are held in their order, which a real crystal may have lost at 300 K. Another order, even of nearly the same energy, can halve or double a heavy mass.", "Values are capped at 50 mₑ. A heavier mass is only rough, and the interpolation's noise can make it far too light.", "The remaining notes are on the crystal's structure and ground state.", "r²SCAN can choose the wrong magnetic order, or give one to a crystal that really has none."], "caution": "Some of these results are doubtful; see the notes after them.", "values": {"electron_mass_mₑ": "over 50", "electron_masses_by_direction_mₑ": {"in the ab plane": "over 50", "along c": "over 50"}, "electron_density_of_states_mass_mₑ": 28, "effective_density_of_conduction_states_at_300_K_per_cm3": 3.8e+21, "distance_to_the_next_conduction_band_of_its_spin_eV": 0.0, "hole_mass_mₑ": "over 50", "hole_masses_by_direction_mₑ": {"in the ab plane": "over 50", "along c": "over 50"}, "hole_density_of_states_mass_mₑ": 24, "effective_density_of_valence_states_at_300_K_per_cm3": 3e+21, "distance_to_the_next_valence_band_of_its_spin_eV": 0.0}, "structure": {"cell": {"a": 5.675, "c": 10.337}, "sites": [["K", "2a", 0, 0, 0], ["Gd", "2b", 0, 0, 0.5], ["Cu", "4d", 0, 0.5, 0.25], ["F", "16k", 0.1453, 0.3077, 0.6241]], "relaxed_in": "r²SCAN", "starting_structure": "a calculated one, made by putting other elements into a structure from the Materials Project or the Crystallography Open Database and relaxing it with the learned potential PET-OMat"}, "ground_state": {"method": "r²SCAN", "program": "dft", "energy_above_hull_meV_per_atom": 20, "magnetic_order": "antiferromagnetic"}, "notes_on_the_results": {"notes": ["Electrons: 77 mₑ in the ab plane and 290 along c, with a harmonic mean of 100. Their density-of-states mass, with all bands and valleys, is 28.3 mₑ. At the edge's own wavevector, the next band of its spin lies 0.01 eV higher. Among the states within 0.1 eV of the edge, that vertical distance falls to zero.", "Holes: 65 mₑ in the ab plane and 4200 along c, with a harmonic mean of 97. Their density-of-states mass, with all bands and valleys, is 24.4 mₑ. At the edge's own wavevector, the next band of its spin lies 0.07 eV lower. Among the states within 0.1 eV of the edge, that vertical distance falls to zero.", "The gap of these bands, 2.44 eV, is well under HSE06's, 5.56, but HSE06 can overstate the gaps of such compounds, so either may be the nearer.", "The magnetic cell is twice as large as the crystal's primitive cell. That folds the bands, so the next band can be the same one, brought from another wavevector.", "The remaining notes are on the crystal's structure and ground state.", "Without a U, the gap in r²SCAN of a compound with moments on an open d shell can be several times too narrow."], "on_the_method": {"known_error": "We have no test on magnets or on bands as narrow as its electrons' and holes', whose masses depend strongly on the functional, and whose real carriers often hop as small polarons."}}, "run_times": {"this_property": ["r²SCAN single point with band energies, 6 runs (24 atoms, 128 k-points, spin-polarised): from 34 s (bands at 28 k-points) to 5.4 min (bands at 160 k-points) on 16 vCPUs, summing to 11 min.", "BoltzTraP2, band interpolation and Boltzmann transport (24 atoms, 20 bands, 28 irreducible k-points): 6 s on 4 vCPUs (AMD EPYC).", "Together these used 2.8 vCPU-hours."]}}